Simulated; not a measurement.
{"conductor": "RuAl (CsCl type)", "boundary": "Σ9 (221)[1-10] symmetric tilt boundary", "disorientation_deg": 38.9, "guest": "O as an interstitial", "series": ["The resistance that guests add to the Σ9 (221)[1-10] symmetric tilt boundary of RuAl (CsCl type)", "The resistance that O adds to conductors' grain boundaries"], "method": "Landauer transmission at zero bias between two semi-infinite perfect crystals, from plane-wave PAW DFT in our DFT code, in r²SCAN, PBEsol and LAK (the meta-GGA of Lebeda, Aschebrock and Kümmel), all on one structure. The junction's potential comes from a slab of 98 atoms, with about 15 Å or more of each crystal, k-points that span 38 Å or more, a Gaussian smearing of 0.1 eV and no search for lower electronic states. Each crystal's potential comes from a bulk run of its own. The plane waves fade out smoothly around 540 eV in r²SCAN, 510 eV in PBEsol and 570 eV in LAK. The conductance per area, G, is averaged over the electrons' energies at 300 K, with the atoms at rest, and is summed over 706 inequivalent k-points in r²SCAN, which the program refined. With G₁ and G₂ the perfect crystals' ballistic conductances, the specific resistance is 1/G − (1/G₁ + 1/G₂)/2, a formula that takes the arriving electrons' directions to be randomised. 1 fΩ m² is 10⁻¹⁵ Ω m². Those sizes and methods are of the cell with 3.75 guests per nm². The clean boundary has the same cutoffs, in its own repeat.", "structure_found_by": "The clean boundary is flat, ordered and at 0 K. 1,009 trials on interatomic potentials, ranked by the learned potential PET-MAD, proposed its forms, at the crystal's own composition. r²SCAN relaxed the best in a periodic bicrystal, whose boundaries are about 12 Å apart, and this is the lowest that ended soundly, or the simplest that ties with it. It was then set between two perfect crystals at r²SCAN's lattice, which were held at the offset of that bicrystal's grains, and r²SCAN relaxed the 19 Å between them again, in a slab with about 7 Å or more of each. At 1.25 guests per nm², a learned potential proposed the guest's sites, r²SCAN relaxed 6 of them, and the lowest sound one was taken. Each denser cell starts from that site in a smaller repeat, with no new search, so it needn't be the lowest form at its coverage, and whether it would form wasn't calculated. Every cell was relaxed as a bicrystal with guests at one of its two boundaries, whose grains could part and slide, and then between perfect crystals as the clean one was. The guests are an ordered array, and not a random one. The dilute guest had no moment over 0.1 μB, so no cell has spin.", "tests": "On 15 ordered grain boundaries in 11 conductors, 25 Å of each crystal in the slab changed the resistance by at most 0.5%. Relaxing a region about 10 Å thicker around each of those boundaries changed its resistance by at most 2%. As a second code, SIESTA with TBtrans repeated 200 of our smaller ordered boundaries in PBEsol, on the same structures and by the same formula. Of those, 95 had a guest, and 183 were drawn at random. It gave no result on 2 more. Our DFT code's whole resistance differed from SIESTA's by a median 1.3%, and by at most 20%. In seven null tests, in which the guest was the host's own atom in a shaken supercell, the resistance came within 1.5% of the clean boundary's, and our margin for a real change is twice that. Without the refined run, what the guests add in the main method moved by a median 0.2% of the clean boundary's resistance, and by at most 3%, in 51 cells of 19 cases. A null test at copper's coherent twin was then 3.6% off, so without that run the margin is 7% at a boundary that reflects under a tenth.", "lab_check": "We found no usable measurement of what a known amount of an impurity adds to a boundary's resistance. On elemental metals' clean boundaries this method missed its lab check, as in earlier studies, since real polycrystals resisted up to several times as much.", "the_dilute_site": {"about": "In r²SCAN, PBEsol and RPBE, on r²SCAN's structures, scaled to each method's lattice, at a fixed length and at 0 K. A negative energy favours the boundary over the guest's lowest such site in the bulk. In 20 tests, twice the area moved such an energy by about 0.04 eV on average (3 to 6% of the mean size), and by 0.2 eV at most. The lab check above isn't of these energies.", "sort": "an added atom", "distance_from_the_boundary's_plane_A": 1.05, "segregation_energy_eV": {"r²SCAN": -1.29, "PBEsol": -1.31, "RPBE": -1.28}}, "by_coverage": [{"guests_per_nm2": 1.25, "guests'_spacing_along_their_rows_and_between_those_A": [8.9, 8.9], "doubts": ["Some of these results are doubtful; see the notes after them."], "results": {"r²SCAN": {"specific_resistance_fOhm_m2": 0.997, "conductance_per_fOhm_m2": 0.5805, "perfect_crystal's_ballistic_conductance_per_fOhm_m2": 1.38, "percent_of_channels_reflected": 57.9, "program's_estimate_of_the_k_sum's_error_in_the_conductance_percent": 0.7}, "PBEsol": {"specific_resistance_fOhm_m2": 0.954, "conductance_per_fOhm_m2": 0.5951, "perfect_crystal's_ballistic_conductance_per_fOhm_m2": 1.38, "percent_of_channels_reflected": 56.8, "program's_estimate_of_the_k_sum's_error_in_the_conductance_percent": 0.8}, "LAK": {"specific_resistance_fOhm_m2": 1.06, "conductance_per_fOhm_m2": 0.5588, "perfect_crystal's_ballistic_conductance_per_fOhm_m2": 1.38, "percent_of_channels_reflected": 59.4, "program's_estimate_of_the_k_sum's_error_in_the_conductance_percent": 0.7}}, "clean_boundary's_specific_resistance_fOhm_m2": {"r²SCAN": 0.85, "PBEsol": 0.819, "LAK": 0.901}, "added_resistance_fOhm_m2": {"r²SCAN": 0.147, "PBEsol": 0.135, "LAK": 0.162}, "added_as_percent_of_the_clean": {"r²SCAN": 17, "PBEsol": 17, "LAK": 18}, "agreement": "All 3 methods with a value have it raise the resistance, by 17% to 18%.", "in_r²SCAN": {"guest's_neighbours_within_1.25_times_its_shortest_bonds_A": {"Al": [1.85, 1.9], "Ru": [2.11, 2.18, 2.18]}, "widening_over_the_clean_boundary_A": 0.06, "grains'_slide_from_the_start_A": 0.01, "largest_change_in_a_distance_under_3.5_A_from_the_start_A": 0.02, "guest's_Bader_charge_e": -1.44}, "notes_on_the_results": {"doubts": ["In r²SCAN and PBEsol and LAK this cell or the clean one lacks the second, refined self-consistent run, so their difference is less sure."]}}, {"guests_per_nm2": 3.75, "guests'_spacing_along_their_rows_and_between_those_A": [4.2, 6.3], "doubts": ["Some of these results are doubtful; see the notes after them."], "results": {"r²SCAN": {"specific_resistance_fOhm_m2": 1.22, "conductance_per_fOhm_m2": 0.5145, "perfect_crystal's_ballistic_conductance_per_fOhm_m2": 1.38, "percent_of_channels_reflected": 62.7, "program's_estimate_of_the_k_sum's_error_in_the_conductance_percent": 0.8}, "PBEsol": {"specific_resistance_fOhm_m2": 1.13, "conductance_per_fOhm_m2": 0.5401, "perfect_crystal's_ballistic_conductance_per_fOhm_m2": 1.38, "percent_of_channels_reflected": 60.9, "program's_estimate_of_the_k_sum's_error_in_the_conductance_percent": 0.8}, "LAK": {"specific_resistance_fOhm_m2": 1.3, "conductance_per_fOhm_m2": 0.4924, "perfect_crystal's_ballistic_conductance_per_fOhm_m2": 1.38, "percent_of_channels_reflected": 64.2, "program's_estimate_of_the_k_sum's_error_in_the_conductance_percent": 0.7}}, "clean_boundary's_specific_resistance_fOhm_m2": {"r²SCAN": 0.85, "PBEsol": 0.819, "LAK": 0.901}, "added_resistance_fOhm_m2": {"r²SCAN": 0.368, "PBEsol": 0.308, "LAK": 0.403}, "added_as_percent_of_the_clean": {"r²SCAN": 43, "PBEsol": 38, "LAK": 45}, "agreement": "All 3 methods with a value have it raise the resistance, by 38% to 45%.", "in_r²SCAN": {"guest's_neighbours_within_1.25_times_its_shortest_bonds_A": {"Al": [1.87, 1.95], "Ru": [2.09, 2.11, 2.11]}, "widening_over_the_clean_boundary_A": 0.19, "grains'_slide_from_the_start_A": 0.06, "largest_change_in_a_distance_under_3.5_A_from_the_start_A": 0.14, "guest's_Bader_charge_e": -1.42}, "notes_on_the_results": {"doubts": ["In r²SCAN and PBEsol and LAK this cell or the clean one lacks the second, refined self-consistent run, so their difference is less sure."]}}], "the_boundary": {"about": "In r²SCAN, for the clean boundary in the periodic bicrystal. A bond joins unlike atoms within 3.23 Å. An atom is disturbed if its neighbours lie, as a root mean square, over a tenth of the shortest bond from their places in either grain.", "lattice_constants_A": [2.983, 2.983, 2.983], "energy_J_m2": 1.582, "excess_volume_A3_per_A2": 0.28, "repeat's_area_A2": 26.7, "the_boundary's_plane_is": "a mirror", "disturbed_atoms_per_nm2": 41.2, "net_bonds_missing_per_nm2": 7.5, "shortest_distances_A": {"bicrystal": {"Al–Al": 2.75, "Al–Ru": 2.34, "Ru–Ru": 2.53}, "bulk": {"Al–Al": 2.98, "Al–Ru": 2.58, "Ru–Ru": 2.98}}}, "structure_at_3.75_guests_per_nm2": {"guest's_place_among_the_atoms_between_counted_from_0": 20, "repeat_in_the_plane_A": [[4.2186, 0.0, 0.0], [2.1093, 6.328, 0.0]], "lower_crystal": {"fills_the_heights_below_A": 2.879, "vectors_A": [[4.2186, 0.0, 0.0], [-2.1093, 6.328, 0.0], [0.0, -2.8124, 0.9943]], "atoms_A": [["Ru", 2.109, 0.006, 6.111], ["Al", 2.109, -0.697, 8.597]]}, "atoms_between_A": [["Ru", 4.218, 2.118, 3.124], ["Al", 2.109, 0.713, 3.616], ["Ru", 2.109, 5.63, 4.128], ["Al", 4.218, 4.219, 4.629], ["Ru", 2.109, 2.824, 5.117], ["Al", 4.218, 1.424, 5.609], ["Ru", 2.109, 0.008, 6.086], ["Al", 2.109, 4.911, 6.642], ["Ru", 4.218, 3.521, 7.122], ["Al", 2.109, 2.134, 7.595], ["Ru", 4.218, 0.706, 8.074], ["Al", 4.218, 5.663, 8.524], ["Ru", 2.109, 4.219, 9.214], ["Al", 4.218, 2.716, 9.594], ["Ru", 2.109, 1.416, 10.065], ["Al", 4.218, 0.048, 10.56], ["Ru", 4.218, 4.801, 10.95], ["Al", 2.109, 3.48, 11.898], ["Ru", 4.218, 2.098, 12.285], ["Al", 2.109, 0.614, 12.289], ["O", 2.109, 4.671, 13.446], ["Ru", 4.218, 4.711, 13.57], ["Al", 4.218, 0.111, 14.042], ["Ru", 2.108, 1.369, 14.53], ["Al", 4.218, 2.661, 15.02], ["Ru", 2.108, 4.127, 15.469], ["Al", 4.218, 5.624, 16.056], ["Ru", 4.218, 0.643, 16.528], ["Al", 2.108, 2.064, 17.03], ["Ru", 4.218, 3.474, 17.489], ["Al", 2.108, 4.863, 17.998], ["Ru", 4.218, 6.285, 18.523], ["Al", 4.218, 1.374, 19.002], ["Ru", 2.108, 2.766, 19.507], ["Al", 4.218, 4.164, 19.983], ["Ru", 2.108, 5.576, 20.492], ["Al", 2.108, 0.655, 20.997], ["Ru", 4.218, 2.062, 21.493]], "upper_crystal": {"fills_the_heights_above_A": 21.738, "vectors_A": [[-4.2186, 0.0, 0.0], [2.1093, -6.328, 0.0], [0.0, 2.8124, 0.9943]], "atoms_A": [["Ru", 2.108, -0.049, 18.506], ["Al", 2.108, 0.654, 20.992]]}}, "run_times": ["r²SCAN relaxation between two leads, in our DFT code (65 atoms): 10 s on one H200.", "r²SCAN relaxation of a bicrystal and its third vector, in our DFT code, 2 runs (144 to 145 atoms): 76 to 221 s each on 32 vCPUs (AMD EPYC 9755, Intel Xeon).", "r²SCAN relaxation between two leads, in our DFT code, 2 runs (66 to 196 atoms): 148 to 396 s each on 32 vCPUs (AMD EPYC, AMD EPYC 9755).", "r²SCAN transmission in our DFT code (292 atoms): 458 s on one H100.", "PBEsol transmission in our DFT code (292 atoms): 395 s on one H100.", "LAK transmission in our DFT code (292 atoms): 408 s on one H100.", "r²SCAN transmission in our DFT code, 2 runs (97 to 98 atoms): 378 to 882 s each on 32 vCPUs (AMD EPYC, Intel Xeon).", "PBEsol transmission in our DFT code, 2 runs (97 to 98 atoms): 510 to 837 s each on 32 vCPUs (AMD EPYC, AMD EPYC 9755).", "LAK transmission in our DFT code, 2 runs (97 to 98 atoms): 640 to 1,741 s each on 32 vCPUs (AMD EPYC 9755).", "r²SCAN relaxation of a bicrystal and its third vector, in our DFT code, 2 runs (48 to 49 atoms): 28 to 61 s each on 16 vCPUs (AMD EPYC, Intel Xeon)."]}